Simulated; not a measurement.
{"formula": "Zr(Se2O5)(SeO4)", "space_group": "Cc", "property": "effective masses", "method": {"name": "r²SCAN without spin–orbit coupling or phonons, as the bare bands' conductivity masses, averaged over each edge's carriers at 300 K", "program": "The DFT code and BoltzTraP2 26.3.1", "known_error": "We have no test on bands as narrow as its holes', whose masses depend strongly on the functional, and whose real carriers often hop as small polarons, while in our tests the electrons' masses of 12 semiconductors were 8% off HSE06's."}, "notes": ["A carrier's mass is the harmonic mean over directions.", "The distance to the next band is the least at one k-point, among the states within 0.1 eV of the edge.", "Coordinates of k are in the reciprocal axes of the conventional cell.", "The remaining notes are on the crystal's structure and ground state.", "The gap in r²SCAN is typically 20 to 30% too narrow, by our tests."], "values": {"electron_mass_mₑ": 2.0, "electron_masses_by_direction_mₑ": {"at 11° from c": 1.3, "along b": 2.2, "at 11° from the normal to the bc plane": 3.9}, "electron_density_of_states_mass_mₑ": 2.9, "effective_density_of_conduction_states_at_300_K_per_cm3": 1.2e+20, "conduction_bottom_at": "near k = (0.69, 0, 0.08)", "distance_to_the_next_conduction_band_eV": 0.2, "hole_mass_mₑ": 6.2, "hole_masses_by_direction_mₑ": {"at 6° from the normal to the bc plane": 3.1, "along b": 10, "at 6° from c": 16}, "hole_density_of_states_mass_mₑ": 8.5, "effective_density_of_valence_states_at_300_K_per_cm3": 6.3e+20, "valence_top_at": "zone-boundary point k = (0.5, 0.5, −0.5)", "distance_to_the_next_valence_band_eV": 0.0}, "structure": {"cell": {"a": 14.005, "b": 7.192, "c": 9.847, "beta": 123.63}, "sites": [["Zr", "4a", 0, 0.1947, 0], ["Se", "4a", 0.066, 0.3986, 0.7338], ["Se", "4a", 0.2775, 0.0354, 0.7988], ["Se", "4a", 0.325, 0.4135, 0.6572], ["O", "4a", 0.0509, 0.3717, 0.1999], ["O", "4a", 0.0808, 0.3605, 0.913], ["O", "4a", 0.1483, 0.0429, 0.1435], ["O", "4a", 0.1897, 0.3477, 0.7655], ["O", "4a", 0.3239, 0.1631, 0.6848], ["O", "4a", 0.359, 0.1488, 0.323], ["O", "4a", 0.379, 0.3971, 0.5442], ["O", "4a", 0.4563, 0.2101, 0.0881], ["O", "4a", 0.4438, 0.4769, 0.8362]], "relaxed_in": "r²SCAN", "starting_structure": "a calculated one from the Alexandria database"}, "ground_state": {"method": "r²SCAN", "program": "dft", "energy_above_hull_meV_per_atom": 39, "magnetic_order": "none"}, "run_times": {"this_property": ["r²SCAN single point with band energies, 6 runs (26 atoms, 30 k-points): from 12 s (bands at 14 k-points) to 1.8 min (bands at 320 k-points) on 16 vCPUs (AMD EPYC), summing to 6.4 min.", "r²SCAN single point with band energies (26 atoms, 30 k-points, bands at 1 k-point): 19 s on 4 vCPUs (AMD EPYC).", "BoltzTraP2, band interpolation and Boltzmann transport (26 atoms, 7 bands, 540 irreducible k-points): 25 s on 4 vCPUs (AMD EPYC).", "Together these used 1.8 vCPU-hours."]}}